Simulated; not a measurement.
{"formula": "Sr2Pt3Al5", "space_group": "Ibam", "property": "Bader charges", "method": {"name": "r²SCAN, with Bader's analysis of the density", "program": "our DFT code", "known_error": "In our tests on over 100 crystals, our DFT code's and VASP's mean charges of an element differed by 0.01 e in the median, and by about 0.3 e at most, in perchlorates, where our DFT code's match a calculation with all the electrons."}, "notes": ["Sites are numbered by element in the order of the structure's list, and are given only where an element's atoms differ by 0.05 e or more.", "A Bader charge is not an oxidation state: in a salt it's usually smaller, and in an alloy it also counts how the atoms share the space.", "Our own script averages the atoms' charges, and gives any maximum of the density on a bond between two like atoms of a non-metal or metalloid to those atoms.", "Electrons between the atoms, as in an electride, count as an atom's unless the density has a maximum there.", "The values leave out spin–orbit coupling."], "structure": {"cell": {"a": 10.576, "b": 12.584, "c": 5.962}, "sites": [["Sr", "8j", 0.2301, 0.3629, 0], ["Pt", "4a", 0, 0, 0.25], ["Pt", "8j", 0.1075, 0.6365, 0], ["Al", "4b", 0.5, 0, 0.25], ["Al", "8g", 0, 0.2224, 0.25], ["Al", "8j", 0.1558, 0.0973, 0]], "relaxed_in": "r²SCAN", "starting_structure": "a calculated one from the Alexandria database"}, "values": {"mean_charges_e": {"Sr": 1.35, "Pt": -2.97, "Al": 1.24}, "charges_of_unlike_sites_e": {"Pt1": -2.71, "Pt2": -3.1, "Al1": 1.76, "Al2": 1.05, "Al3": 1.18}, "mean_basin_volumes_Å3": {"Sr": 17.8, "Pt": 34.9, "Al": 11.6}}, "ground_state": {"method": "r²SCAN", "program": "our DFT code", "energy_above_hull_meV_per_atom": 59, "magnetic_order": "none"}, "run_times": {"this_property": ["Our DFT code, r²SCAN single point with Bader charges (20 atoms, 288 k-points): 28 s on 16 vCPUs (AMD EPYC)."]}}